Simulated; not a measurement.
{"formula": "BaAgPdF6", "space_group": "P1", "property": "effective masses", "method": {"name": "r²SCAN without spin–orbit coupling or phonons, as the bare bands' conductivity masses, averaged over each edge's carriers at 300 K", "program": "The DFT code and BoltzTraP2 26.3.1"}, "notes": ["A carrier's mass is the harmonic mean over directions.", "The distance to the next band is the least at one k-point, among the states within 0.1 eV of the edge.", "The moments are held in their order, which a real crystal may have lost at 300 K. Another order, even of nearly the same energy, can halve or double a heavy mass.", "Values are capped at 50 mₑ. A heavier mass is only rough, and the interpolation's noise can make it far too light.", "The remaining notes are on the crystal's structure and ground state.", "r²SCAN can choose the wrong magnetic order, or give one to a crystal that really has none."], "caution": "Some of these results are doubtful; see the notes after them.", "values": {"electron_mass_mₑ": 5.4, "electron_masses_by_direction_mₑ": {"at 6° from b": 2.1, "at 7° from a": 18, "at 4° from the normal to the ab plane": 28}, "electron_density_of_states_mass_mₑ": 6.3, "effective_density_of_conduction_states_at_300_K_per_cm3": 4e+20, "distance_to_the_next_conduction_band_of_its_spin_eV": 0.38, "hole_mass_mₑ": 35, "hole_masses_by_direction_mₑ": {"at 2° from a": 15, "at 7° from b": "over 50", "at 7° from the normal to the ab plane": "over 50"}, "hole_density_of_states_mass_mₑ": 20, "effective_density_of_valence_states_at_300_K_per_cm3": 2.2e+21, "distance_to_the_next_valence_band_of_its_spin_eV": 0.51}, "structure": {"cell": {"a": 4.39, "b": 5.641, "c": 5.853, "alpha": 62.23, "beta": 89.82, "gamma": 90.1}, "sites": [["Ag", "1a", 0, 0, 0], ["Ba", "1a", 0.4363, 0.3428, 0.3136], ["Pd", "1a", 0.7182, 0.6737, 0.6563], ["F", "1a", 0.4748, 0.8888, 0.2895], ["F", "1a", 0.4758, 0.7973, 0.8618], ["F", "1a", 0.4789, 0.3432, 0.7719], ["F", "1a", 0.9472, 0.0093, 0.5568], ["F", "1a", 0.9498, 0.5609, 0.4343], ["F", "1a", 0.9467, 0.4179, 0.0245]], "relaxed_in": "r²SCAN", "starting_structure": "a calculated one from the Alexandria database"}, "ground_state": {"method": "r²SCAN", "program": "dft", "energy_above_hull_meV_per_atom": 20, "magnetic_order": "antiferromagnetic"}, "notes_on_the_results": {"notes": ["Holes: 15.3 mₑ at 2° from a, 73 at 7° from b and 180 at 7° from the normal to the ab plane, with a harmonic mean of 35.4. Their density-of-states mass, with all bands and valleys, is 19.7 mₑ. At the edge's own wavevector, the next band of its spin lies 0.63 eV lower. Among the states within 0.1 eV of the edge, that vertical distance falls to about 0.51 eV.", "The gap of these bands, 1.09 eV, is well under HSE06's, 2.73, so their edges may be other states than the real ones, or have other shapes.", "The magnetic cell is twice as large as the crystal's primitive cell. That folds the bands, so the next band can be the same one, brought from another wavevector.", "The remaining notes are on the crystal's structure and ground state.", "Without a U, the gap in r²SCAN of a compound with moments on an open d shell can be several times too narrow."], "on_the_method": {"known_error": "We have no test on magnets or on bands as narrow as its electrons' and holes', whose masses depend strongly on the functional, and whose real carriers often hop as small polarons."}}, "run_times": {"this_property": ["r²SCAN single point with band energies, 4 runs (18 atoms, 189 k-points, spin-polarised): from 58 s (bands at 100 k-points) to 2.2 min (bands at 320 k-points) on 16 vCPUs (AMD EPYC), summing to 6.5 min.", "BoltzTraP2, band interpolation and Boltzmann transport (18 atoms, 6 bands, 355 irreducible k-points): 3 s on 4 vCPUs (AMD EPYC).", "Together these used 1.7 vCPU-hours."]}}